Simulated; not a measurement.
{"formula": "Cs2KGaH6", "space_group": "Fm-3m", "property": "refractive index and optical absorption", "method": {"name": "r²SCAN by independent particles, moved to HSE06's gap, without excitons, local fields, phonons or spin–orbit coupling", "program": "dft", "known_error": "In our tests on 54 crystals with direct gaps over 1.2 eV, it missed the refractive index measured below the gap by 3% on average, while Abbe numbers were about a quarter too high, and absorption near the edge was often only half the measured."}, "notes": ["The onsets share the error of HSE06's gap. In our tests on 150 semiconductors to which it gave 1 to 4 eV, HSE06 missed the measured gap by 0.3 eV on average, and was up to about 1 eV too narrow in ionic ones.", "The remaining notes are on the crystal's structure and ground state.", "The gap in r²SCAN is typically 20 to 30% too narrow, by our tests."], "structure": {"cell": {"a": 8.845}, "sites": [["Cs", "8c", 0.25, 0.25, 0.25], ["K", "4a", 0, 0, 0], ["Ga", "4b", 0.5, 0.5, 0.5], ["H", "24e", 0.2985, 0, 0]], "relaxed_in": "r²SCAN", "starting_structure": "a calculated one from the Alexandria database"}, "values": {"refractive_index_at_long_wavelengths": 1.87, "electronic_permittivity": 3.5, "refractive_index_at_589_nm": 1.93, "abbe_number": 21, "onset_of_direct_absorption_at_1_per_μm_eV": 4.18, "onset_above_band_gap_eV": 1.34, "onset_of_direct_absorption_at_10_per_μm_eV": 4.68, "direct_absorption_at_589_nm_per_μm": 0, "efficiency_of_an_ideal_solar_cell_0.5_μm_thick_by_direct_absorption_percent": 0.3}, "ground_state": {"method": "r²SCAN", "program": "dft", "energy_above_hull_meV_per_atom": 47, "magnetic_order": "none"}, "notes_on_the_results": {"notes": ["Every transition is moved up by 0.52 eV, which makes the least direct gap 3.30 eV, as in HSE06. The band gap in HSE06 is 2.84 eV, and without phonons nothing is absorbed between the two.", "The transition across r²SCAN's least direct gap, at Γ, is forbidden or nearly so: its Kane energy 2|p|²/m is under 0.01 eV. The first transition at that point whose mean Kane energy is 1 eV or more lies 2.27 eV higher.", "Direct absorption that is under 1 per μm, but can still matter in a thick piece, begins at the least direct gap of 3.30 eV.", "Up to 10 eV, the mean ε₂, smoothed by 0.1 eV, has peaks of 4.8 at 6.1 eV and 5.7 at 7.1 eV.", "Sunlight (AM1.5G) offers 2.8 mA/cm² above the band gap of 2.84 eV, of which a film 500 nm thick on a mirror, with no reflection at its front, absorbs 0.1 by direct transitions. With only the radiative loss of a perfect absorber with that gap, a film's efficiency would be 0.3%. With so indirect a gap a real film also absorbs with a phonon's help, as silicon does, and could be far more efficient."]}, "run_times": {"this_property": ["HSE06 single point (10 atoms, 4×4×4 k-mesh): 9 s on 16 vCPUs (Intel Xeon).", "r²SCAN single point with independent-particle optics (10 atoms, 5×5×5 k-mesh, 59 bands, k·p interpolation between the k-points): 18 s on 4 vCPUs (Intel Xeon).", "r²SCAN single point with independent-particle optics (10 atoms, 5×5×5 k-mesh, 1 k-point for the optics, 18 empty bands): 7 s on 4 vCPUs (Intel Xeon).", "Together these used 4.1 vCPU-minutes."]}}